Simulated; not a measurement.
{"formula": "LiMnFeF6", "space_group": "P321", "property": "electric field gradients and quadrupole couplings", "method": {"name": "r²SCAN+U (U = 1.7 eV on Mn and 2.5 eV on Fe)", "program": "dft", "known_error": "In our tests on 74 crystals, none a known magnet or with a U, 83 quadrupole couplings lay typically 10% from the measured ones, but small ones can be far off, and in four salts with nearly degenerate d orbitals Fe's Mössbauer splittings were mostly 1.6 to 3 times too large."}, "notes": ["The gradients are for atoms at rest. Vzz is the tensor's principal value of largest size. A coupling is the size of eQVzz/h, for the isotope's tabulated quadrupole moment Q (Stone, IAEA, INDC(NDS)-0833, 2021). A site's number counts its element's sites in the structure's order.", "The gradients are those of the magnetic state, whose order, uneven filling of the orbitals or slight distortion can give a site a gradient or an asymmetry that the structure's symmetry forbids. Where it makes a site's atoms differ, the largest is given. An NQR line leaves out the hyperfine field of that order, which would split it.", "The remaining notes are on the crystal's structure and ground state.", "In our tests on five chlorides and bromides, the gap in r²SCAN with a U was up to 1.5 eV too narrow. We have tested no fluoride, whose gap may be several eV too narrow.", "r²SCAN+U can choose the wrong magnetic order, or give one to a crystal that really has none."], "structure": {"cell": {"a": 8.654, "c": 4.657}, "sites": [["Li", "1a", 0, 0, 0], ["Li", "2d", "1/3", "2/3", 0.4955], ["Mn", "3e", 0.6453, 0, 0], ["Fe", "3f", 0.3119, 0, 0.5], ["F", "6g", 0.1101, 0.221, 0.2409], ["F", "6g", 0.1092, 0.5331, 0.2703], ["F", "6g", 0.2176, 0.4389, 0.7246]], "relaxed_in": "r²SCAN+U (U = 1.7 eV on Mn and 2.5 eV on Fe)", "starting_structure": "a calculated one from the Materials Project"}, "values": {"sites": {"Li1": {"Vzz_1e21_V_per_m2": -0.043, "asymmetry": 0.0, "isotope": "7Li", "quadrupole_coupling_size_MHz": 0.041, "highest_NQR_line_MHz": 0.021}, "Li2": {"Vzz_1e21_V_per_m2": -0.018, "asymmetry": 0.0, "isotope": "7Li", "quadrupole_coupling_size_MHz": 0.018, "highest_NQR_line_MHz": 0.009}, "Mn": {"Vzz_1e21_V_per_m2": 1.1, "asymmetry": 0.25, "Vzz_axis": "at 57° to its shortest bond (to F)", "isotope": "55Mn", "quadrupole_coupling_size_MHz": 8.77, "highest_NQR_line_MHz": 2.6}, "Fe": {"Vzz_1e21_V_per_m2": -1.18, "asymmetry": 0.41}, "F1": {"Vzz_1e21_V_per_m2": 7.98, "asymmetry": 0.54}, "F2": {"Vzz_1e21_V_per_m2": 7.61, "asymmetry": 0.63}, "F3": {"Vzz_1e21_V_per_m2": 7.65, "asymmetry": 0.57}}}, "ground_state": {"method": "r²SCAN+U", "program": "dft", "energy_above_hull_meV_per_atom": 0, "magnetic_order": "ferrimagnetic"}, "notes_on_the_results": {"notes": ["By Löwdin's projections, Mn's d orbitals hold 5.16 electrons, and dxy + dx²−y² − (dxz + dyz)/2 − dz² is +0.01, with z along the axis of Vzz. These counts move charge from anions to cations, so they compare only between sites with like neighbours, and to about 0.03 electron. A positive imbalance makes Vzz more positive, but uneven p orbitals, which aren't counted, often outweigh it."]}, "run_times": {"this_property": ["r²SCAN+U single point with electric field gradients (27 atoms, 180 k-points, spin-polarised): 47 s on 16 vCPUs (AMD EPYC).", "r²SCAN+U single point (27 atoms, 180 k-points, spin-polarised): 33 s on 16 vCPUs (AMD EPYC).", "Together these used 21 vCPU-minutes."]}}